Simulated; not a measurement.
{"material": "ErBi on AlN(0001)", "family": "contacts to nitride semiconductors", "design": {"semiconductor": "AlN", "face": "(0001)", "contact": "ErBi"}, "name": "ErBi on AlN(0001)", "semiconductor": "AlN", "semiconductor_face": "(0001)", "contact": "ErBi", "contact_structure": "relaxed from COD 1539423", "contact_space_group": "Fm-3m", "spin": "none, so any magnetic order is left out", "terminating_element": null, "segregated_element": null, "method": "Periodic cells of alternating semiconductor and contact, each with two interfaces and its own orientation of the contact, which takes the strain. The learned potential PET-MAD chose each cell's endings and arrangement. Our DFT code then relaxed all but the semiconductor's middle in r²SCAN (PAW, 480 eV). A barrier joins r²SCAN's Fermi level to the bulk's HSE06 band edges through the electrostatic potential in that middle, with spin–orbit coupling in the valence edge. It is the named face's, and the interface energy is the mean of that face's and the opposite one's. The interface energy is against the bulk semiconductor and the strained contact, whose strain energy is the learned potential's, at the chemical potentials given, which are in the middle of any range that is left free, and against the pure element for any added atoms. That with no reservoir has each cell at the potentials that favour it least, of those that the two crystals allow. A relaxation has settled once its forces are under 0.12 eV/Å and the next step promises under 0.03 eV, or once they are under 0.35 eV/Å and two steps have gained under 0.03 eV.", "check_against_measurements": {"summary": "This method failed its comparison with measurements on such contacts. Against published electron barriers of 13 contacts on GaN and AlN, it was 1.16 eV off (root mean square), though studies of n-type and p-type layers differ by more than that among themselves. Within one study, the difference between two contacts was 1.00 eV off, which is worse than the 0.42 eV of predicting none. AlGaN₂, BN, most compounds and interface energies are unchecked. That comparison came before the search was made to favour stoichiometric faces, and a rerun of most of its cases was still worse than predicting none. The calculated gaps of GaN and AlN are 3.15 and 5.61 eV, against a measured 3.43 (Liu et al., MRS Proceedings) and 6.02 (Physical Review B 82, 075208, 2010). So these values are this method's, and aren't known to be a real contact's.", "properties": {}}, "known_limit": "Where our DFT code holds a lanthanide's 4f shell in the core, it uses pslibrary's PAW files with an added f projector. That projector was set by agreement with VASP, so a repeat in VASP isn't wholly independent.", "notes": ["with one cell, the barrier is that of the arrangement found, and another search could give a different one", "on this polar face the barrier is rough, as the potential's slope in the semiconductor's middle is followed in a straight line to the face", "the 4f electrons of Er are held in the core, as for a trivalent atom", "every interface is clean and at 0 K; the search lets the outer 3 to 4 Å of each crystal mix, which for a reactive metal can take up most or all of the contact, as that may be only 11 Å thick", "the search is short and can miss the lowest arrangement, and the barriers have no image lowering or band bending", "the k-mesh is shifted to leave out the zone's centre, so states at a band's very edge aren't sampled; a negative barrier means that the Fermi level lies in the band, and its size is rough", "VASP supplied the band edges' small steps from the k-mesh to the true extrema, and the spin–orbit shift", "the learned potential was given Y in place of Er", "in choosing the cells, any more or less N than a stoichiometric face has was priced at whichever end of the semiconductor's range of chemical potentials favours it least", "the search could add or remove outer atoms, so the element that meets the contact needn't be the one that usually ends this face"], "electron_barrier_eV": 2.21, "hole_barrier_eV": 3.4, "hse06_band_gap_eV": 5.61, "interface_energy_J_per_m2": 1.05, "interface_energy_with_no_reservoir_J_per_m2": 1.62, "values_are": "means over the cells", "cells_without_a_result": 0, "barrier_standard_error_eV": 0.27, "barrier_standard_error_is": "from the 0.27 eV by which such a contact's cells usually scatter", "chemical_potentials_against_the_elements_eV": {"Al": -1.63, "N": -1.63, "Er": -1.06, "Bi": -1.06}, "cells": [{"contact_face": "(111)", "contact_strains_percent": [5.4, 5.4], "area_angstrom2": 75.2, "formula": "Al79Bi16Er18N81", "electron_barrier_eV": 2.21, "hole_barrier_eV": 3.4, "interface_energy_J_per_m2": 1.05, "rough_electron_barrier_at_the_opposite_face_eV": 2.78, "k_mesh": [4, 4, 1], "largest_force_eV_per_angstrom": 0.04, "relaxation_settled": true, "thickest_mixed_layer_angstrom": 0.0, "contact_atoms": 34, "contact_atoms_over_3.6_angstrom_from_the_semiconductors": 24, "structure_from_the_learned_potential": {"lattice_angstrom": [[9.318, 0.0, 0.0], [-4.659, 8.069, 0.0], [-3.887, 1.34, 37.299]], "species": ["Bi", "Bi", "Bi", "Bi", "Er", "Er", "Er", "Er", "N", "N", "N", "N", "N", "N", "N", "N", "N", "Al", "Al", "Al", "Al", "Al", "Al", "Al", "Al", "Al", "N", "N", "N", "N", "N", "N", "N", "N", "N", "Al", "Al", "Al", "Al", "Al", "Al", "Al", "Al", "Al", "N", "N", "N", "N", "N", "N", "N", "N", "N", "Al", "Al", "Al", "Al", "Al", "Al", "Al", "Al", "Al", "N", "N", "N", "N", "N", "N", "N", "N", "N", "Al", "Al", "Al", "Al", "Al", "Al", "Al", "Al", "Al", "N", "N", "N", "N", "N", "N", "N", "N", "N", "Al", "Al", "Al", "Al", "Al", "Al", "Al", "Al", "Al", "N", "N", "N", "N", "N", "N", "N", "N", "N", "Al", "Al", "Al", "Al", "Al", "Al", "Al", "Al", "Al", "N", "N", "N", "N", "N", "N", "N", "N", "N", "Al", "Al", "Al", "Al", "Al", "Al", "Al", "Al", "Al", "N", "N", "N", "N", "N", "N", "N", "N", "N", "Al", "Al", "Al", "Al", "Al", "Al", "Al", "Al", "Al", "N", "N", "N", "N", "N", "N", "N", "N", "N", "Al", "Al", "Al", "Al", "Al", "Al", "Al", "Er", "Er", "Bi", "Bi", "Bi", "Bi", "Er", "Er", "Er", "Er", "Bi", "Bi", "Bi", "Bi", "Er", "Er", "Er", "Er", "Bi", "Bi", "Bi", "Bi", "Er", "Er", "Er", "Er"], "cartesian_positions_angstrom": [[3.114, 7.176, -14.29], [0.772, 3.148, -13.817], [-1.544, 7.164, -13.818], [5.454, 3.15, -13.816], [5.077, 6.043, -12.13], [7.792, 1.353, -12.118], [1.196, 6.063, -12.086], [3.114, 1.791, -11.979], [1.57, 8.05, -10.484], [3.1, 5.4, -10.485], [4.641, 8.059, -10.481], [6.156, 5.41, -10.283], [0.053, 5.407, -10.281], [7.766, 2.623, -10.284], [4.552, 2.627, -10.193], [3.106, 0.118, -10.187], [1.657, 2.627, -10.188], [-1.554, 4.48, -9.803], [3.11, 7.172, -9.737], [6.138, 1.784, -9.682], [4.617, 4.42, -9.68], [-3.074, 7.237, -9.675], [1.589, 4.416, -9.671], [-0.037, 7.232, -9.672], [0.075, 1.787, -9.672], [3.104, 1.79, -9.348], [3.107, 7.172, -7.835], [-1.553, 4.482, -7.845], [6.202, 1.777, -7.786], [4.641, 4.48, -7.784], [-3.113, 7.187, -7.781], [1.57, 4.479, -7.779], [0.006, 7.187, -7.78], [0.01, 1.778, -7.779], [3.106, 1.792, -7.547], [-3.102, 5.375, -7.221], [-1.554, 2.694, -7.221], [-0.006, 5.375, -7.219], [1.559, 8.064, -7.175], [3.106, 5.386, -7.174], [4.653, 8.064, -7.173], [4.686, 2.704, -7.118], [-1.554, 8.038, -7.116], [1.527, 2.703, -7.114], [-0.005, -0.004, -5.282], [-1.554, 2.691, -5.306], [-3.104, 5.377, -5.306], [3.106, -0.021, -5.242], [1.536, 2.698, -5.242], [-0.002, 5.377, -5.305], [6.216, -0.004, -5.283], [4.676, 2.699, -5.244], [3.106, 5.384, -5.282], [3.105, 7.172, -4.672], [6.222, 1.793, -4.675], [4.665, 4.491, -4.675], [-3.111, 7.162, -4.675], [-0.012, 1.793, -4.674], [-1.554, 4.482, -4.693], [0.004, 7.162, -4.675], [3.106, 1.792, -4.681], [1.546, 4.491, -4.674], [3.106, 7.173, -2.781], [6.212, 1.793, -2.781], [4.659, 4.483, -2.781], [-3.106, 7.173, -2.781], [0.0, 1.793, -2.781], [-1.553, 4.483, -2.781], [0.0, 7.173, -2.781], [3.106, 1.793, -2.781], [1.553, 4.483, -2.781], [0.0, 0.0, -2.193], [-1.553, 2.69, -2.193], [-3.106, 5.38, -2.193], [3.106, 0.0, -2.193], [1.553, 2.69, -2.193], [0.0, 5.38, -2.193], [6.212, 0.0, -2.193], [4.659, 2.69, -2.193], [3.106, 5.38, -2.193], [0.0, 0.0, -0.294], [-1.553, 2.69, -0.294], [-3.106, 5.38, -0.294], [3.106, 0.0, -0.294], [1.553, 2.69, -0.294], [0.0, 5.38, -0.294], [6.212, 0.0, -0.294], [4.659, 2.69, -0.294], [3.106, 5.38, -0.294], [3.106, 7.173, 0.294], [6.212, 1.793, 0.294], [4.659, 4.483, 0.294], [-3.106, 7.173, 0.294], [0.0, 1.793, 0.294], [-1.553, 4.483, 0.294], [0.0, 7.173, 0.294], [3.106, 1.793, 0.294], [1.553, 4.483, 0.294], [3.106, 7.173, 2.193], [6.212, 1.793, 2.193], [4.659, 4.483, 2.193], [-3.106, 7.173, 2.193], [0.0, 1.793, 2.193], [-1.553, 4.483, 2.193], [0.0, 7.173, 2.193], [3.106, 1.793, 2.193], [1.553, 4.483, 2.193], [0.0, 0.0, 2.781], [-1.553, 2.69, 2.781], [-3.106, 5.38, 2.781], [3.106, 0.0, 2.781], [1.553, 2.69, 2.781], [0.0, 5.38, 2.781], [6.212, 0.0, 2.781], [4.659, 2.69, 2.781], [3.106, 5.38, 2.781], [-0.006, 0.004, 4.688], [-1.555, 2.689, 4.69], [-3.106, 5.373, 4.688], [3.112, 0.004, 4.688], [1.553, 2.692, 4.695], [0.002, 5.379, 4.695], [6.212, 0.002, 4.691], [4.661, 2.689, 4.691], [3.104, 5.379, 4.695], [3.1, 7.173, 5.264], [6.212, 1.794, 5.271], [4.656, 4.479, 5.264], [-3.106, 7.173, 5.233], [-0.003, 1.798, 5.264], [-1.55, 4.478, 5.264], [0.006, 7.173, 5.264], [3.108, 1.799, 5.264], [1.553, 4.483, 5.27], [-3.106, 7.174, 7.12], [3.108, 1.805, 7.183], [4.652, 4.478, 7.182], [3.097, 7.17, 7.183], [-1.545, 4.477, 7.182], [-0.001, 1.804, 7.183], [0.01, 7.17, 7.183], [6.213, 1.795, 7.19], [1.554, 4.484, 7.207], [-3.105, 5.4, 7.699], [-1.57, 8.062, 7.698], [-4.642, 8.062, 7.7], [-0.001, 5.381, 7.742], [3.108, 5.382, 7.744], [1.552, 2.69, 7.743], [6.213, 0.016, 7.773], [4.672, 2.685, 7.774], [7.753, 2.684, 7.775], [6.213, 5.338, 9.57], [3.142, 0.023, 9.57], [9.281, 0.024, 9.572], [1.552, 8.005, 9.695], [4.602, 2.724, 9.695], [-1.495, 2.725, 9.696], [-0.012, 5.388, 9.717], [3.119, 5.39, 9.718], [1.552, 2.678, 9.718], [-0.015, 7.197, 10.143], [3.12, 7.199, 10.15], [4.686, 4.485, 10.15], [-1.58, 4.486, 10.154], [3.118, 1.772, 10.145], [-0.014, 1.771, 10.156], [1.553, 4.486, 10.33], [-3.108, 7.172, 10.847], [6.211, 1.796, 11.016], [3.838, 0.424, 12.809], [8.577, 0.421, 12.822], [6.201, 4.533, 12.824], [1.558, 4.483, 13.044], [1.529, 7.188, 14.577], [3.883, 3.106, 14.579], [-3.086, 7.184, 14.689], [-0.781, 3.136, 14.576], [3.873, 5.825, 16.31], [6.213, 1.796, 16.394], [-0.776, 5.822, 16.37], [1.544, 1.799, 16.371], [3.883, 0.447, 18.137], [1.605, 4.512, 18.128], [8.538, 0.383, 18.111], [6.157, 4.511, 18.111], [1.553, 7.172, 19.882], [3.883, 3.14, 19.882], [-3.109, 7.172, 19.899], [-0.778, 3.137, 19.752], [1.424, 1.868, 21.641], [-0.777, 5.672, 21.639], [6.348, 1.865, 21.642], [3.886, 5.824, 21.712]]}, "structure_relaxed_in_r2scan": {"lattice_angstrom": [[9.318, 0.0, 0.0], [-4.659, 8.069, 0.0], [-3.903, 1.352, 36.997]], "species": ["Bi", "Bi", "Bi", "Bi", "Er", "Er", "Er", "Er", "N", "N", "N", "N", "N", "N", "N", "N", "N", "Al", "Al", "Al", "Al", "Al", "Al", "Al", "Al", "Al", "N", "N", "N", "N", "N", "N", "N", "N", "N", "Al", "Al", "Al", "Al", "Al", "Al", "Al", "Al", "Al", "N", "N", "N", "N", "N", "N", "N", "N", "N", "Al", "Al", "Al", "Al", "Al", "Al", "Al", "Al", "Al", "N", "N", "N", "N", "N", "N", "N", "N", "N", "Al", "Al", "Al", "Al", "Al", "Al", "Al", "Al", "Al", "N", "N", "N", "N", "N", "N", "N", "N", "N", "Al", "Al", "Al", "Al", "Al", "Al", "Al", "Al", "Al", "N", "N", "N", "N", "N", "N", "N", "N", "N", "Al", "Al", "Al", "Al", "Al", "Al", "Al", "Al", "Al", "N", "N", "N", "N", "N", "N", "N", "N", "N", "Al", "Al", "Al", "Al", "Al", "Al", "Al", "Al", "Al", "N", "N", "N", "N", "N", "N", "N", "N", "N", "Al", "Al", "Al", "Al", "Al", "Al", "Al", "Al", "Al", "N", "N", "N", "N", "N", "N", "N", "N", "N", "Al", "Al", "Al", "Al", "Al", "Al", "Al", "Er", "Er", "Bi", "Bi", "Bi", "Bi", "Er", "Er", "Er", "Er", "Bi", "Bi", "Bi", "Bi", "Er", "Er", "Er", "Er", "Bi", "Bi", "Bi", "Bi", "Er", "Er", "Er", "Er"], "cartesian_positions_angstrom": [[3.124, 7.173, -14.194], [0.763, 3.149, -13.694], [-1.551, 7.16, -13.693], [5.454, 3.147, -13.69], [5.076, 6.044, -12.083], [7.782, 1.351, -12.069], [1.197, 6.066, -12.042], [3.107, 1.796, -11.936], [1.571, 8.055, -10.456], [3.101, 5.401, -10.455], [4.642, 8.063, -10.451], [6.152, 5.415, -10.265], [0.061, 5.414, -10.263], [7.766, 2.62, -10.264], [4.548, 2.626, -10.157], [3.106, 0.127, -10.156], [1.663, 2.627, -10.156], [-1.552, 4.483, -9.818], [3.111, 7.174, -9.735], [6.135, 1.788, -9.677], [4.615, 4.419, -9.677], [-3.072, 7.244, -9.674], [1.593, 4.416, -9.669], [-0.038, 7.241, -9.671], [0.078, 1.789, -9.67], [3.106, 1.793, -9.328], [3.106, 7.173, -7.818], [-1.553, 4.483, -7.839], [6.204, 1.778, -7.768], [4.642, 4.483, -7.768], [-3.114, 7.187, -7.766], [1.569, 4.482, -7.763], [0.008, 7.187, -7.764], [0.009, 1.78, -7.763], [3.106, 1.793, -7.523], [-3.101, 5.376, -7.226], [-1.554, 2.696, -7.225], [-0.006, 5.377, -7.224], [1.56, 8.066, -7.174], [3.106, 5.387, -7.174], [4.653, 8.066, -7.173], [4.686, 2.706, -7.122], [-1.553, 8.039, -7.12], [1.527, 2.705, -7.119], [-0.005, -0.003, -5.273], [-1.553, 2.692, -5.299], [-3.104, 5.378, -5.299], [3.106, -0.02, -5.235], [1.536, 2.7, -5.234], [-0.003, 5.378, -5.298], [6.217, -0.002, -5.273], [4.676, 2.7, -5.236], [3.106, 5.385, -5.273], [3.106, 7.173, -4.677], [6.223, 1.795, -4.681], [4.666, 4.492, -4.681], [-3.11, 7.162, -4.681], [-0.011, 1.795, -4.68], [-1.553, 4.483, -4.699], [0.005, 7.162, -4.681], [3.106, 1.793, -4.691], [1.546, 4.492, -4.68], [3.106, 7.173, -2.781], [6.212, 1.793, -2.781], [4.659, 4.483, -2.781], [-3.106, 7.173, -2.781], [0.0, 1.793, -2.781], [-1.553, 4.483, -2.781], [0.0, 7.173, -2.781], [3.106, 1.793, -2.781], [1.553, 4.483, -2.781], [0.0, 0.0, -2.193], [-1.553, 2.69, -2.193], [-3.106, 5.38, -2.193], [3.106, 0.0, -2.193], [1.553, 2.69, -2.193], [0.0, 5.38, -2.193], [6.212, 0.0, -2.193], [4.659, 2.69, -2.193], [3.106, 5.38, -2.193], [0.0, 0.0, -0.294], [-1.553, 2.69, -0.294], [-3.106, 5.38, -0.294], [3.106, 0.0, -0.294], [1.553, 2.69, -0.294], [0.0, 5.38, -0.294], [6.212, 0.0, -0.294], [4.659, 2.69, -0.294], [3.106, 5.38, -0.294], [3.106, 7.173, 0.294], [6.212, 1.793, 0.294], [4.659, 4.483, 0.294], [-3.106, 7.173, 0.294], [0.0, 1.793, 0.294], [-1.553, 4.483, 0.294], [0.0, 7.173, 0.294], [3.106, 1.793, 0.294], [1.553, 4.483, 0.294], [3.106, 7.173, 2.193], [6.212, 1.793, 2.193], [4.659, 4.483, 2.193], [-3.106, 7.173, 2.193], [0.0, 1.793, 2.193], [-1.553, 4.483, 2.193], [0.0, 7.173, 2.193], [3.106, 1.793, 2.193], [1.553, 4.483, 2.193], [0.0, 0.0, 2.781], [-1.553, 2.69, 2.781], [-3.106, 5.38, 2.781], [3.106, 0.0, 2.781], [1.553, 2.69, 2.781], [0.0, 5.38, 2.781], [6.212, 0.0, 2.781], [4.659, 2.69, 2.781], [3.106, 5.38, 2.781], [-0.007, 0.004, 4.68], [-1.555, 2.689, 4.684], [-3.106, 5.371, 4.68], [3.113, 0.004, 4.68], [1.553, 2.694, 4.688], [0.004, 5.377, 4.688], [6.212, 0.002, 4.684], [4.661, 2.689, 4.684], [3.102, 5.377, 4.688], [3.1, 7.171, 5.271], [6.212, 1.793, 5.279], [4.654, 4.478, 5.271], [-3.106, 7.173, 5.233], [-0.002, 1.799, 5.271], [-1.548, 4.478, 5.271], [0.006, 7.171, 5.271], [3.108, 1.799, 5.271], [1.553, 4.483, 5.286], [-3.106, 7.172, 7.105], [3.106, 1.803, 7.176], [4.65, 4.478, 7.176], [3.098, 7.167, 7.176], [-1.544, 4.478, 7.176], [0.0, 1.803, 7.176], [0.009, 7.167, 7.176], [6.212, 1.793, 7.188], [1.553, 4.483, 7.215], [-3.106, 5.399, 7.711], [-1.57, 8.059, 7.71], [-4.641, 8.059, 7.711], [-0.006, 5.382, 7.775], [3.112, 5.382, 7.775], [1.553, 2.683, 7.775], [6.212, 0.01, 7.791], [4.668, 2.685, 7.79], [7.756, 2.685, 7.791], [6.212, 5.337, 9.564], [3.142, 0.021, 9.563], [9.283, 0.02, 9.565], [1.554, 8.001, 9.694], [4.6, 2.724, 9.694], [-1.492, 2.724, 9.694], [-0.017, 5.389, 9.73], [3.123, 5.388, 9.732], [1.553, 2.67, 9.73], [-0.016, 7.204, 10.184], [3.124, 7.204, 10.184], [4.696, 4.481, 10.186], [-1.589, 4.481, 10.188], [3.125, 1.763, 10.182], [-0.018, 1.762, 10.184], [1.552, 4.483, 10.33], [-3.104, 7.171, 10.79], [6.213, 1.794, 10.958], [3.844, 0.42, 12.752], [8.586, 0.425, 12.761], [6.219, 4.53, 12.759], [1.548, 4.48, 13.0], [1.546, 7.168, 14.521], [3.869, 3.129, 14.529], [-3.09, 7.182, 14.645], [-0.766, 3.138, 14.537], [3.887, 5.83, 16.219], [6.202, 1.791, 16.278], [-0.782, 5.835, 16.272], [1.555, 1.787, 16.266], [3.884, 0.456, 18.046], [1.591, 4.514, 18.024], [8.524, 0.404, 18.015], [6.164, 4.5, 18.006], [1.556, 7.165, 19.749], [3.869, 3.163, 19.757], [-3.13, 7.166, 19.77], [-0.776, 3.143, 19.627], [1.416, 1.864, 21.475], [-0.802, 5.686, 21.472], [6.331, 1.882, 21.475], [3.873, 5.839, 21.553]]}}], "notes_on_the_results": {"notes": ["the search could add or remove atoms at the chemical potentials given, as if from a reservoir, and the interface energy includes what that gained; had the two crystals been their only source, with pure elements left over, the same cells would give 1.62 J/m², or less if those elements reacted in turn"]}, "run_times": ["structure search with the learned potential PET-MAD (194 atoms): 887 s on 16 vCPUs (AMD EPYC).", "r²SCAN relaxation in our DFT code (194 atoms): 242 s on 16 vCPUs (AMD EPYC).", "r²SCAN single point in our DFT code (194 atoms): 556 s on 16 vCPUs (AMD EPYC)."]}